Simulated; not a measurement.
{"formula": "GeSi", "crystal": "ordered SiGe", "space_group": "F-43m", "property": "how much a point defect lowers the lattice thermal conductivity", "of": {"defect": "V on Si's site", "site": "4c (0.25, 0.25, 0.25)", "charge": 0, "unpaired_electrons": 1, "guest's_distance_from_that_site_in_r²SCAN_Å": 0.0, "masses_amu": {"V": 50.9, "Si": 28.1}, "1e20_per_cm3_as_percent_of_the_atoms": 0.21}, "series": ["Defects on Si's site in ordered SiGe, at a charge of 0, as scatterers of heat", "V on Si's site in ordered SiGe, at each charge, as a scatterer of heat", "V on Si's site in different crystals, at a charge of 0, as a scatterer of heat"], "method": {"programs": "VASP 6.6.1 for the forces, phono3py 4.13 for three-phonon scattering and the Boltzmann equation, FourPhonon 1.3 for four-phonon scattering, and our own scripts for the sum over the three lowest branches, isotope scattering (by Tamura's formula), relaxations, force constants and T-matrix", "steps": ["The defect's spin and starting structure were taken from a separate search of ours in VASP, among several structures. By that search's energies in r²SCAN, set against HSE06's band edges, this is its stable charge for Fermi levels from 0 to 0.11 eV above the valence-band top, in a gap of 1.09 eV.", "It was relaxed in r²SCAN in supercells of 64 and 216 sites, and from r²SCAN's structure in HSE06 and in PBEsol in 64, each at that method's own lattice constants, with its spin held. Since one k-point can distort a defect in the small supercell, r²SCAN relaxed it there with 4 symmetric ones, and the force that one alone then leaves was taken out of the other two methods' relaxations. Its distances and stretching constants are given for the large supercell in r²SCAN, and for the small one in the other two.", "In each of those, force constants were calculated for the guest and its first neighbours, and for any far-moved or spin-bearing atoms and their neighbours, by moves of ±0.02 Å, with symmetry used for equivalent atoms. In r²SCAN's small supercell that was done for the nearest 17 atoms, out to about the second neighbours, and every method takes the outer ones' part from there. HSE06 and PBEsol take the change from the small supercell to the large one from r²SCAN. Further out, to about 11 Å, the change in the force constants comes from the defect's strain and the pure crystal's third-order constants.", "Each phonon's rate of scattering is the T-matrix's, which holds to all orders for one defect in an endless crystal (after Mingo and others, 2010). It's averaged over the defect's orientations, multiplied by the concentration, and added to the phonon's other rates. A rate that is given for a frequency is a weighted mean over the phonons within about 12% of it, each scaled to it as the fourth power (or within about 20% and as the square, for the pure crystal's). So near a sharp resonance it can be far from the rate at that very frequency. Mass and bonds interfere, so their separate parts don't add up to the whole. A resonance here is a frequency at which one scattering channel's phase shift rises through an odd multiple of π/2, where that channel scatters as strongly as it can. It may be sharp or very broad, and is counted only if the shift goes on by at least 0.1π before it falls back. The shifts are found with the crystal's spectrum smoothed over about 0.2% of its highest frequency, so a resonance that needs a sharper feature of that spectrum, such as a flat band's edge, isn't counted. In 200 tests on coarser grids of frequencies and wavevectors, 96% gave the same result within 3%. In the others the lowest resonance moved by up to 60%, or was found on only one grid.", "The pure crystal was relaxed in each method, at 0 K and with no thermal expansion. HSE06's was relaxed in r²SCAN with the hybrid's change in the forces and stress added, as found in a supercell of 64 atoms.", "Its harmonic force constants come from moving each atom by ±0.02 Å, in r²SCAN in a supercell of 216 atoms. HSE06's and PBEsol's are those, plus the method's own difference from r²SCAN in 64 atoms. Each supercell has one k-point, away from Γ, and a cutoff of 420 eV. The host's Ge has its d shell in the PAW core. The dipoles' long-range part has VASP's Born charges in PBEsol, and the electronic permittivity in r²SCAN from our DFT code.", "Its third- and fourth-order constants were fitted to the forces in small, randomly shaken supercells, in r²SCAN and in PBEsol. HSE06 has no fit of its own. It takes r²SCAN's, with the third order multiplied by 1.01, the ratio of the two methods' cubic forces in one shaken supercell.", "The conductivity is the lattice's alone, with three-phonon, four-phonon and natural isotope scattering, and is a mean over directions unless one is named. Relaxation times were summed over a mesh of 29,791 wavevectors, except in the three lowest branches, which our own script summed over 6,000 distinct ones that crowd towards Γ. There the three- and four-phonon rates are interpolated, with the three-phonon ones near Γ calculated on meshes two and four times as fine. For longer waves than were calculated, both are taken to fall as the square of the frequency. What the full solution of the Boltzmann equation adds to the relaxation times' result was taken from a mesh of 9,261 wavevectors, and the tunnelling between branches was added."], "known_error": "This method missed our pass mark against measurements at 300 K. For 11 impurities that give few free carriers, r²SCAN's added thermal resistivity is typically off by a factor of 1.6, either way, where the mark was 1.5. The worst three are off by 2.5 to 3, and the conductivity itself typically by 22%. Of 21 pairs of their samples that differ clearly, 15 are in the right order. A twelfth impurity gave no result. The change in the force constants is cut off beyond the nearest atoms, in every method alike. Against r²SCAN's own forces for a frozen sound wave, on ten dopants, that put the bonds' part of the scattering off by about 10% in the middle of the acoustic band, and by a typical factor of 1.5 (2.7 at worst) at the lowest frequencies tested, either way. Against published calculations of 12 defects, r²SCAN's added resistivity is within 40% for nine. For three shallow dopants it's about two to four times smaller than theirs, which we haven't explained."}, "results": {"r²SCAN": {"mean_conductivity_at_300_K_W_per_m_K": {"pure": 128, "1e17 per cm³": 127, "1e18 per cm³": 119, "1e19 per cm³": 87.5, "1e20 per cm³": 42.9, "1e21 per cm³": 16.5}, "defects_per_cm3_that_lower_it_by": {"a tenth": 1.5e+18, "half": 3.2e+19}, "with_1e20_defects_per_cm3": {"fall_at_300_K_percent": 66, "added_thermal_resistivity_at_300_K_m_K_per_kW": 16, "conductivity_at_300_K_with_part_of_the_scattering_W_per_m_K": {"the change of mass alone": 114, "the change of the bonds alone": 44.2}, "other_conductivities_W_per_m_K": {"at 200 K": {"pure": 194, "with_defects": 60.0}, "at 400 K": {"pure": 95.0, "with_defects": 34.9}, "at 600 K": {"pure": 61.1, "with_defects": 26.2}, "with boundaries that limit free paths to 20 nm, at 300 K": {"pure": 10.5, "with_defects": 7.36}, "with boundaries that limit free paths to 100 nm, at 300 K": {"pure": 29.5, "with_defects": 14.2}, "with boundaries that limit free paths to 1000 nm, at 300 K": {"pure": 73.1, "with_defects": 23.6}}, "below_which_half_of_the_heat_is_carried_by_relaxation_times_at_300_K": {"frequency_THz": {"pure": 2.1}, "free_path_nm": {"pure": 780}}, "mean_scattering_rates_of_phonons_at_300_K_per_ns": {"0.5 THz": {"by_their_mass_alone": 0.00097, "in_the_pure_crystal": 0.74}, "1 THz": {"by_their_mass_alone": 0.017, "in_the_pure_crystal": 1.9}, "1.5 THz": {"by_their_mass_alone": 0.1, "in_the_pure_crystal": 2.6}, "2 THz": {"by_their_mass_alone": 0.48, "in_the_pure_crystal": 4.0}, "3 THz": {"by_their_mass_alone": 5.8, "in_the_pure_crystal": 22}, "4 THz": {"by_their_mass_alone": 3.9, "in_the_pure_crystal": 33}}}, "lowest_resonance": {"frequency_THz": 2.2}, "the_guest's_neighbours": [{"to": "4 Ge", "distance_Å": 2.46, "stretching_constant_eV_per_Å2": 7.3}], "Si's_neighbours_in_the_pure_crystal": [{"to": "4 Ge", "distance_Å": 2.4, "stretching_constant_eV_per_Å2": 7.3}], "principal_stiffnesses_against_moving_that_atom_alone_eV_per_Å2": {"V": [10.6, 10.6, 10.8], "Si in the pure crystal": [13.1, 13.1, 13.1]}}, "HSE06": {"no_result": "The electrons didn't reach self-consistency in HSE06 by any of the solvers that were tried. "}, "PBEsol": {"no_result": "Relaxed in PBEsol, in the small supercell, its highest filled level lies only 0.03 eV below the lowest empty one of that spin. Its vibrations would then mix those levels, which force constants don't describe."}}, "structure": {"host": {"cell_in_Å": {"r²SCAN": {"a": 5.553}, "HSE06": {"a": 5.546}, "PBEsol": {"a": 5.56}}, "sites_in_r²SCAN": [["Ge", "4a", 0.0, 0.0, 0.0], ["Si", "4c", 0.25, 0.25, 0.25]], "starting_structure": "a calculated one from the Materials Project"}, "the_guest's_place_in_r²SCAN_as_fractions_of_the_cell": [0.25, 0.25, 0.25], "nearby_atoms_in_r²SCAN_in_Å_from_the_guest_with_x_along_a_and_y_in_the_plane_of_a_and_b": [["V", 0.0, 0.0, 0.0], ["Ge", -1.41, -1.42, -1.43], ["Ge", 1.41, 1.43, -1.43], ["Ge", 1.41, -1.42, 1.42], ["Ge", -1.41, 1.43, 1.42], ["Si", 2.78, 2.79, 0.0], ["Si", -2.78, -2.79, 0.0], ["Si", -2.78, 0.0, -2.79], ["Si", 2.78, 0.0, 2.79], ["Si", 2.78, -2.79, 0.0], ["Si", 2.78, 0.0, -2.79], ["Si", -2.78, 2.79, 0.0], ["Si", -2.78, 0.0, 2.79], ["Si", 0.0, 2.8, -2.8], ["Si", 0.0, -2.8, 2.8], ["Si", 0.0, -2.8, -2.8], ["Si", 0.0, 2.8, 2.8]]}, "notes": {"on all the methods": ["These values are for this defect alone, spread at random, with no clusters or precipitates. The higher concentrations may be far more than the crystal can dissolve.", "Scattering by the defect's spin, or by its hopping between equivalent distortions, is left out.", "Spin–orbit coupling is left out.", "In r²SCAN, the added resistivity at 1e20 per cm³ changes by 1.5% without the finest mesh of wavevectors, by relaxation times, and by 5.6% if the second neighbours' own force constants come from the strain alone.", "In the small supercell, one k-point leaves a force of up to 0.22 eV/Å in r²SCAN on the structure that was relaxed with several. So the defect feels its periodic images strongly there, and the other methods' differences from r²SCAN are less sure.", "In the small supercell, r²SCAN's relaxation ended with its electrons in a state that a run from fresh orbitals didn't find. Relaxed again from fresh orbitals, it ended 0.000 eV lower, and that is the structure used.", "The real material's atoms are disordered, which scatters phonons strongly. This ordered model conducts much better, so a defect lowers its conductivity by a larger share.", "The pure crystal's own force constants and scattering rates were calculated once beforehand, in 105 core-hours, which the runs below leave out."], "on r²SCAN": ["Its highest filled level lies only 0.20 eV below the lowest empty one of that spin. The force constants are sensitive to that gap, and phonons may also scatter by exciting the electrons, which is left out.", "Left free, it lost some of the symmetry of r²SCAN's structure in the small supercell, but gained only 6 meV by that. The single k-point lacks that symmetry too and is the likely cause, so it was relaxed again with the symmetry held, and that is the structure used."]}, "run_times": ["r²SCAN relaxation in VASP, 10 runs (64 to 216 atoms): 1,028 to 6,096 s each on 32 vCPUs (AMD EPYC, Intel Xeon).", "r²SCAN relaxation in VASP, 2 runs (64 atoms): 329 to 330 s each on 16 vCPUs (AMD EPYC, Intel Xeon).", "r²SCAN force constants in VASP, 8 runs (64 atoms): 2,674 to 8,328 s each on 16 vCPUs (AMD EPYC, Intel Xeon).", "the change in the force constants, and the supercell's stability, 4 runs: 2 s each on 4 vCPUs (AMD EPYC).", "r²SCAN force constants in VASP, 2 runs (216 atoms): 13,181 to 16,235 s each on 32 vCPUs (AMD EPYC).", "the T-matrix, and the Boltzmann equation in phono3py: 284 s on 16 vCPUs (AMD EPYC).", "the scattering's phase shifts, for any resonances: 84 s on 16 vCPUs (AMD EPYC).", "HSE06 relaxation in VASP, 6 runs (64 atoms): 861 to 9,375 s each on 16 vCPUs (AMD EPYC, Intel Xeon).", "a relaxation in VASP, with no result: 8,106 s on 16 vCPUs (Intel Xeon).", "HSE06 single point, with the orbitals' phases, in VASP (64 atoms): 640 s on 16 vCPUs (Intel Xeon).", "force constants in VASP, with no result, 3 runs: 14,877 to 21,083 s each on 16 vCPUs (AMD EPYC, Intel Xeon).", "HSE06 force constants in VASP, 2 runs (64 atoms): 16,844 to 19,558 s each on 16 vCPUs (AMD EPYC).", "PBEsol relaxation in VASP, 2 runs (64 atoms): 436 to 863 s each on 16 vCPUs (Intel Xeon)."]}